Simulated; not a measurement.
{"formula": "Na2Ni7O14", "space_group": "P-1", "property": "orbital make-up of the electronic states", "method": {"name": "r²SCAN+U (U = 2.4 eV on Ni), with Löwdin's projections of the states", "program": "our DFT code", "known_error": "In our tests on eleven compounds of Cr to Ni, VASP's U, which acts on other orbitals than our DFT code's, gave the d states 1 to 9 points more of the valence edge, in one made the lowest empty state another band's, and moved the d states' centre up by up to 0.4 eV and the anion's p down by up to 0.6 in the five where those were compared, while another choice of orbitals often changes a share by 10 to 60% of itself."}, "notes": ["Our DFT code projects the states on free atoms' orbitals, made orthogonal by Löwdin's method, and our own script averages over energy, so counts and shares are approximate.", "A shell's centre is the mean energy of the middle 80% of its filled states, over all its element's atoms, and its marks are the means around their 10% and 90% points. Its count includes its share of the bonds, so a formally empty shell has one too.", "What a shell has below the lowest energy that is counted, as in the 2s bands of N, O and F, is left out, so its count can be short.", "Energies are from the valence-band top, and states are counted down to −12 eV. A shell may have gaps between its marks, so its centre is a mean and needn't be a level. Weight in a distant band can pull a mark far out, and the centre too.", "The U lowers the filled states of the shell that it acts on and raises the empty ones, so these figures depend on its size.", "The shares of the highest filled and the lowest empty state are means over any states that are degenerate with them. Those within 0.3 eV can differ, since a flatter band nearby can outweigh that state.", "The rest of the states lies in shells that aren't named, such as most elements' outer s, or in no orbital, as between the atoms. Most metals' empty p shells aren't projected on, so their neighbours' counts and shares take in part of that weight.", "The remaining notes are on the crystal's structure and ground state.", "In our tests on oxides, the gap in r²SCAN with a U missed measured ones by 0.5 eV on average, and was about as often too wide as too narrow.", "r²SCAN+U can choose the wrong magnetic order, or give one to a crystal that really has none."], "caution": "The crystal's structure or ground state is in some doubt; see the notes after the results.", "structure": {"cell": {"a": 4.808, "b": 6.503, "c": 9.019, "alpha": 100.64, "beta": 94.47, "gamma": 103.57}, "sites": [["Na", "2i", 0.13, 0.7735, 0.2852], ["Ni", "1a", 0, 0, 0], ["Ni", "2i", 0.1314, 0.2748, 0.2857], ["Ni", "2i", 0.2913, 0.5765, 0.5717], ["Ni", "2i", 0.4364, 0.8618, 0.8577], ["O", "2i", 0.0032, 0.7096, 0.5273], ["O", "2i", 0.1355, 0.9865, 0.8112], ["O", "2i", 0.1696, 0.6035, 0.7657], ["O", "2i", 0.2643, 0.2587, 0.0945], ["O", "2i", 0.2984, 0.8779, 0.0488], ["O", "2i", 0.395, 0.5356, 0.3728], ["O", "2i", 0.4149, 0.137, 0.3238]], "relaxed_in": "r²SCAN+U (U = 2.4 eV on Ni)", "starting_structure": "a calculated one from the Materials Project"}, "values": {"filled_shells": {"Ni 3d": {"electrons_per_atom": 8.0, "centre_eV": -4.22, "lower_mark_eV": -6.6, "upper_mark_eV": -1.9}, "O 2p": {"electrons_per_atom": 4.9, "centre_eV": -3.73, "lower_mark_eV": -6.5, "upper_mark_eV": -1.5}}, "shares_within_0.3_eV_of_the_valence_band_top_percent": {"O 2p": 68, "Ni 3d": 30, "the rest": 2}, "shares_within_0.3_eV_of_the_conduction_band_bottom_percent": {"Ni 3d": 50, "O 2p": 46, "the rest": 5}, "shares_of_the_highest_filled_state_percent": {"O 2p": 71, "Ni 3d": 28, "the rest": 2}, "shares_of_the_lowest_empty_state_percent": {"Ni 3d": 52, "O 2p": 41, "the rest": 7}}, "ground_state": {"method": "r²SCAN+U", "program": "our DFT code", "energy_above_hull_meV_per_atom": 47, "magnetic_order": "antiferromagnetic"}, "notes_on_the_results": {"notes": ["The remaining notes are on the crystal's structure and ground state.", "The electrons with a U may settle in several states, and this is the lowest that a search found in this cell."]}, "run_times": {"this_property": ["Our DFT code, r²SCAN+U single point with density of states (46 atoms, 80 k-points, 441-point k-mesh for the density of states, spin-polarised): 11 min on 16 vCPUs (Intel Xeon)."]}}